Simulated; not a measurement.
{"formula": "PdCuIn", "space_group": "I4mm", "property": "relaxed structure and formation energy", "method": {"name": "r²SCAN", "program": "dft", "known_error": "On alloys and other crystals with few anions or none in our tests, it missed measured formation enthalpies by 0.05 eV per atom and volumes by 1.5% on average. Its competing phases and elements may have used any of our builds. Put on one zero, their energies agreed within 0.13 meV per atom in nine of ten, but about one magnetic run in fifty ended in another state."}, "notes": ["A learned potential took the relaxation's first steps, and DFT finished it. No distortion of lower symmetry was looked for, except any that an order of spins or orbitals brings, so the crystal may be unstable against one.", "The hull is built from a list of measured and predicted phases of these elements, in the same method. Most of those were relaxed by a learned potential and then loosely by DFT, which in a few left the potential's cell as it was.", "In our tests the cohesive energies of 22 transition metals missed by 0.4 eV per atom on average, and a compound carries its elements' errors in proportion.", "The states at the Fermi level are averaged over about 0.1 eV.", "The formation energy is relative to fcc Pd (ferromagnetic in r²SCAN, unlike the real metal; the moments lower that metal by about 10 meV per Pd atom), fcc Cu and tetragonal In.", "Our list of phases has no other structure of this formula, so none was compared."], "values": {"formation_energy_eV_per_atom": -0.282, "energy_above_hull_meV_per_atom": 100, "cohesive_energy_eV_per_atom": 3.75, "band_gap_eV": 0.0, "states_at_fermi_level_per_eV_per_atom": 0.32, "unenhanced_sommerfeld_coefficient_mJ_per_K2_per_mol_of_atoms": 0.75, "density_g_per_cm3": 10.09, "volume_Å3_per_atom": 15.62, "magnetic_order": "none", "dimensions_of_bonding": 3, "is_polar": true, "nearest_neighbours_Å": {"Pd–Cu": 2.69, "Cu–In": 2.75}, "neighbours": {"Pd": "5 Cu (4 at 2.69 and 1 at 2.97 Å) and 5 In (4 at 2.77 and 1 at 2.81 Å)", "Cu": "5 Pd (4 at 2.69 and 1 at 2.97 Å) and 5 In (4 at 2.75 and 1 at 2.86 Å)", "In": "5 Cu (4 at 2.75 and 1 at 2.86 Å) and 5 Pd (4 at 2.77 and 1 at 2.81 Å)"}, "shortest_distances_of_other_pairs_Å": {"Pd–Pd": 3.29, "Cu–Cu": 3.29, "In–In": 3.29}, "lowest_mixture_of_other_formulas": [{"formula": "Pd13In9", "space_group": "P-3m1", "share_of_atoms": 0.349, "formation_energy_eV_per_atom": -0.588, "structure_is_by_analogy": true}, {"formula": "Cu", "share_of_atoms": 0.333}, {"formula": "Pd2In3", "space_group": "P-3m1", "share_of_atoms": 0.318, "formation_energy_eV_per_atom": -0.556, "structure_is_from": "the Materials Project"}], "energy_above_that_mixture_meV_per_atom": 100}, "structure": {"cell": {"a": 3.294, "c": 8.642}, "sites": [["Pd", "2a", 0, 0, 0], ["Cu", "2a", 0, 0, 0.3437], ["In", "2a", 0, 0, 0.6745]], "relaxed_in": "r²SCAN", "before_relaxation": {"source": "a calculated one from the Alexandria database", "space_group": "I4mm", "cell": {"a": 3.349, "c": 8.676}, "sites": [["Pd", "2a", 0, 0, 0], ["Cu", "2a", 0, 0, 0.3427], ["In", "2a", 0, 0, 0.6735]]}}, "notes_on_the_results": {"notes": ["No lower state came from starting with parallel spins."]}, "run_times": {"relaxation_and_ground_state": ["The learned potential PET-MAD, first guess at the structure, which DFT may not use (3 atoms): 10 s on 4 vCPUs (Intel Xeon).", "r²SCAN single point, 4 runs (3 atoms): from 8 s (200 k-points, spin-polarised) to 11 s (800 k-points, spin-polarised, light settings) on 4 vCPUs (Intel Xeon), summing to 37 s.", "r²SCAN relaxation (3 atoms, 864 k-points, 6 steps): 16 s on 4 vCPUs (Intel Xeon).", "r²SCAN relaxation (3 atoms, 4,608 k-points, 6 steps): 21 s on 16 vCPUs (Intel Xeon).", "r²SCAN single point with band energies (3 atoms, 864 k-points, bands at 387 k-points): 21 s on 4 vCPUs (Intel Xeon).", "Together these used 11 vCPU-minutes."]}}